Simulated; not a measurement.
{"formula": "TlCoScF6", "space_group": "C2/m", "property": "orbital make-up of the electronic states", "method": {"name": "r²SCAN+U (U = 2.3 eV on Co), with Löwdin's projections of the states", "program": "our DFT code", "known_error": "In our tests on eleven compounds of Cr to Ni, VASP's U, which acts on other orbitals than our DFT code's, gave the d states 1 to 9 points more of the valence edge, in one made the lowest empty state another band's, and moved the d states' centre up by up to 0.4 eV and the anion's p down by up to 0.6 in the five where those were compared, while another choice of orbitals often changes a share by 10 to 60% of itself."}, "notes": ["Our DFT code projects the states on free atoms' orbitals, made orthogonal by Löwdin's method, and our own script averages over energy, so counts and shares are approximate.", "A shell's centre is the mean energy of the middle 80% of its filled states, over all its element's atoms, and its marks are the means around their 10% and 90% points. Its count includes its share of the bonds, so a formally empty shell has one too.", "What a shell has below the lowest energy that is counted, as in the 2s bands of N, O and F, is left out, so its count can be short.", "Energies are from the valence-band top, and states are counted down to −12 eV, or −17 for Tl 6s. A shell may have gaps between its marks, so its centre is a mean and needn't be a level. Weight in a distant band can pull a mark far out, and the centre too.", "The U lowers the filled states of the shell that it acts on and raises the empty ones, so these figures depend on its size.", "The shares of the highest filled and the lowest empty state are means over any states that are degenerate with them. Those within 0.3 eV can differ, since a flatter band nearby can outweigh that state.", "The rest of the states lies in shells that aren't named, such as most elements' outer s, or in no orbital, as between the atoms. Most metals' empty p shells aren't projected on, so their neighbours' counts and shares take in part of that weight.", "The d shell of Sc is wide enough to take in part of the neighbours' states, so its weight in the filled states can be too high.", "These states are calculated without spin–orbit coupling, which would split Tl 6p.", "The remaining notes are on the crystal's structure and ground state.", "In our tests on five chlorides and bromides, the gap in r²SCAN with a U was up to 1.5 eV too narrow. We have tested no fluoride, whose gap may be several eV too narrow.", "With spin–orbit coupling a gap in r²SCAN+U is usually too narrow, so it needn't be nearer the real one than the gap without.", "r²SCAN+U can choose the wrong magnetic order, or give one to a crystal that really has none.", "With a U, an order of the d orbitals can distort a crystal far more than it really does."], "caution": "The crystal's structure or ground state is in some doubt; see the notes after the results.", "structure": {"cell": {"a": 13.239, "b": 7.371, "c": 7.633, "beta": 125.2}, "sites": [["Tl", "4i", 0.4502, 0, 0.7035], ["Co", "4e", 0.25, 0.25, 0], ["Sc", "2a", 0, 0, 0], ["Sc", "2c", 0, 0, 0.5], ["F", "4i", 0.0658, 0, 0.3159], ["F", "4i", 0.3176, 0, 0.0612], ["F", "8j", 0.1173, 0.1998, 0.0537], ["F", "8j", 0.1171, 0.1999, 0.682]], "relaxed_in": "r²SCAN+U (U = 2.3 eV on Co)", "starting_structure": "a calculated one from the Alexandria database"}, "values": {"filled_shells": {"Tl 6s": {"electrons_per_atom": 1.9, "centre_eV": -3.69, "lower_mark_eV": -5.7, "upper_mark_eV": -2.5}, "Tl 6p": {"electrons_per_atom": 0.3, "centre_eV": -4.07, "lower_mark_eV": -5.6, "upper_mark_eV": -2.1}, "Co 3d": {"electrons_per_atom": 7.1, "centre_eV": -2.12, "lower_mark_eV": -5.5, "upper_mark_eV": -0.1}, "Sc 3d": {"electrons_per_atom": 1.0, "centre_eV": -4.86, "lower_mark_eV": -5.8, "upper_mark_eV": -3.3}, "F 2p": {"electrons_per_atom": 5.6, "centre_eV": -4.12, "lower_mark_eV": -5.6, "upper_mark_eV": -2.8}}, "shares_within_0.3_eV_of_the_valence_band_top_percent": {"Co 3d": 87, "F 2p": 12}, "shares_within_0.3_eV_of_the_conduction_band_bottom_percent": {"Tl 6p": 87, "F 2p": 5, "Co 3d": 2, "Sc 3d": 1, "the rest": 4}, "shares_of_the_highest_filled_state_percent": {"Co 3d": 83, "F 2p": 15, "Tl 6p": 1, "Tl 6s": 1, "the rest": 1}, "shares_of_the_lowest_empty_state_percent": {"Tl 6p": 89, "F 2p": 5, "Sc 3d": 2, "the rest": 4}}, "ground_state": {"method": "r²SCAN+U", "program": "our DFT code", "energy_above_hull_meV_per_atom": 31, "magnetic_order": "antiferromagnetic"}, "notes_on_the_results": {"notes": ["The remaining notes are on the crystal's structure and ground state.", "The crystal's relaxation began in space group Imma with 18 atoms in the primitive cell, and didn't keep that symmetry.", "The electrons with a U may settle in several states, and this is the lowest that a search found in this cell."]}, "run_times": {"this_property": ["Our DFT code, r²SCAN+U single point with density of states (18 atoms, 5×5×5 k-mesh, 11×11×11 k-mesh for the density of states, spin-polarised): 7.3 min on 16 vCPUs (Intel Xeon)."]}}